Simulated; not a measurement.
{"formula": "Mn2NiSb6", "space_group": "P-31m", "property": "Bader charges", "method": {"name": "r²SCAN, with Bader's analysis of the density", "program": "our DFT code", "known_error": "In our tests on over 100 crystals, our DFT code's and VASP's mean charges of an element differed by 0.01 e in the median, and by about 0.3 e at most, in perchlorates, where our DFT code's match a calculation with all the electrons."}, "notes": ["A Bader charge is not an oxidation state: in a salt it's usually smaller, and in an alloy it also counts how the atoms share the space.", "Our own script averages the atoms' charges, and gives any maximum of the density on a bond between two like atoms of a non-metal or metalloid to those atoms.", "Electrons between the atoms, as in an electride, count as an atom's unless the density has a maximum there.", "The values leave out spin–orbit coupling.", "The remaining notes are on the crystal's structure and ground state.", "r²SCAN can give a metal moments that are too large, or that the real one lacks, and can choose the wrong order."], "structure": {"cell": {"a": 6.677, "c": 5.443}, "sites": [["Mn", "2c", "1/3", "2/3", 0], ["Ni", "1b", 0, 0, 0.5], ["Sb", "6k", 0.3516, 0, 0.2911]], "relaxed_in": "r²SCAN", "starting_structure": "a calculated one from the Alexandria database"}, "values": {"mean_charges_e": {"Mn": 0.49, "Ni": -0.16, "Sb": -0.14}, "mean_basin_volumes_Å3": {"Mn": 13.7, "Ni": 15.2, "Sb": 27.9}}, "ground_state": {"method": "r²SCAN", "program": "our DFT code", "energy_above_hull_meV_per_atom": 144, "magnetic_order": "antiferromagnetic"}, "run_times": {"this_property": ["Our DFT code, r²SCAN single point with Bader charges (18 atoms, 320 k-points, spin-polarised): 44 s on 16 vCPUs (Intel Xeon)."]}}